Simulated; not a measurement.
{"formula": "Cs2PbNp3S8", "space_group": "R3m", "property": "Bader charges", "method": {"name": "r²SCAN+rVV10, with Bader's analysis of the density", "program": "our DFT code", "known_error": "In our tests on over 100 crystals, our DFT code's and VASP's mean charges of an element differed by 0.01 e in the median, and by about 0.3 e at most, in perchlorates, where our DFT code's match a calculation with all the electrons."}, "notes": ["Sites are numbered by element in the order of the structure's list, and are given only where an element's atoms differ by 0.05 e or more.", "A Bader charge is not an oxidation state: in a salt it's usually smaller, and in an alloy it also counts how the atoms share the space.", "Our own script averages the atoms' charges, and gives any maximum of the density on a bond between two like atoms of a non-metal or metalloid to those atoms.", "The values leave out spin–orbit coupling.", "The remaining notes are on the crystal's structure and ground state.", "A partly filled 5f shell has several states in r²SCAN, and a calculation can end in one that is up to 0.1 eV per atom above the lowest, with another gap and another ranking of the magnetic orders.", "The ground state's moments on neptunium are the spins alone, without the orbital moments that spin–orbit coupling brings. The real moments on neptunium, and their order, may be quite different, or they may vanish.", "r²SCAN puts the filled 5f levels of neptunium too high and the empty ones too low, so the real gap may be much wider than r²SCAN's.", "With spin–orbit coupling a gap in r²SCAN+rVV10 is usually too narrow, so it needn't be nearer the real one than the gap without.", "r²SCAN+rVV10 can choose the wrong magnetic order, or give one to a crystal that really has none."], "structure": {"cell": {"a": 8.105, "c": 25.029}, "sites": [["Cs", "3a", 0, 0, 0], ["Cs", "3a", 0, 0, 0.3565], ["Pb", "3a", 0, 0, 0.6007], ["Np", "9b", 0.1686, 0.8314, 0.8299], ["S", "3a", 0, 0, 0.2217], ["S", "3a", 0, 0, 0.7743], ["S", "9b", 0.1536, 0.8464, 0.1087], ["S", "9b", 0.1749, 0.8251, 0.5572]], "relaxed_in": "r²SCAN+rVV10", "starting_structure": "a calculated one from the Alexandria database"}, "values": {"mean_charges_e": {"Cs": 0.83, "Pb": 0.97, "Np": 2.05, "S": -1.1}, "charges_of_unlike_sites_e": {"S1": -1.15, "S2": -1.14, "S3": -1.08, "S4": -1.08}, "mean_basin_volumes_Å3": {"Cs": 39.9, "Pb": 36.1, "Np": 19.5, "S": 34.1}}, "ground_state": {"method": "r²SCAN+rVV10", "program": "our DFT code", "energy_above_hull_meV_per_atom": 97, "magnetic_order": "antiferromagnetic"}, "notes_on_the_results": {"notes": ["The basins leave out 6% of the cell, where the density is under 0.001 electrons per bohr³."]}, "run_times": {"this_property": ["Our DFT code, r²SCAN+rVV10 single point with Bader charges (28 atoms, 48 k-points, spin-polarised): 19 min on 16 vCPUs (Intel Xeon)."]}}